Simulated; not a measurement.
{"formula": "CaVSb2O8", "space_group": "Cmmm", "property": "band gap", "method": {"name": "HSE06, without phonons or spin–orbit coupling, but for the values that name the coupling", "program": "dft", "known_error": "In our tests on seven magnetic oxides of Ti or V, HSE06's gap was 0.9 to 2.2 eV wider than the measured one."}, "notes": ["Whether the gap is direct is judged in the zone of the magnetic cell, which is twice as large as the crystal's primitive cell and folds its bands.", "HSE06 can hold up moments and open a false gap in a compound that is really a metal, as many with one d electron or a mixed valence are.", "That is with the moments along c, and is only an estimate, since a magnet's band edges may be other states in the two methods.", "The remaining notes are on the crystal's structure and ground state.", "r²SCAN+U can choose the wrong magnetic order, or give one to a crystal that really has none.", "A U can give moments to a compound with one d electron that really has none, as it does the metal SrVO₃, and VO₂, whose ions really pair."], "caution": "Some of these results are doubtful; see the notes after them.", "structure": {"cell": {"a": 6.561, "b": 6.913, "c": 6.27}, "sites": [["Ca", "2a", 0, 0, 0], ["V", "2d", 0, 0, 0.5], ["Sb", "4l", 0, 0.5, 0.2551], ["O", "4i", 0, 0.3234, 0], ["O", "4j", 0, 0.3031, 0.5], ["O", "8o", 0.2036, 0, 0.2857]], "relaxed_in": "r²SCAN+U (U = 1 eV on V)", "starting_structure": "a calculated one from the Alexandria database"}, "values": {"band_gap_eV": 2.18, "gap_type": "indirect", "least_direct_gap_eV": 2.34, "band_gap_with_spin_orbit_eV": 2.18, "sizes_of_the_largest_moments_within_atomic_spheres_μB": {"V": 0.79}}, "ground_state": {"method": "r²SCAN+U", "program": "dft", "energy_above_hull_meV_per_atom": 122, "band_gap_eV": 0.81, "band_gap_with_spin_orbit_eV": 0.81, "magnetic_order": "antiferromagnetic"}, "notes_on_the_results": {"notes": ["Those differ slightly, which adds to the error of any difference between the runs, and can by itself fail a check.", "HSE06 was started in more than one way, since it can stay in whichever state of an open shell it begins with.", "The run that is given began from a filling of the orbitals that a search in PBEsol+U had found, with a U on the d or f orbitals in its semilocal first stage alone.", "It ends 12 meV per atom below the state that HSE06 reaches from r²SCAN+U's moments alone, on the same structure.", "Spin–orbit coupling doesn't change the gap in r²SCAN+U on this structure, and so is taken not to change HSE06's."]}, "run_times": {"this_property": ["HSE06 single point with band energies (24 atoms, 32 k-points, bands at 4 k-points, spin-polarised): 52 s on 16 vCPUs (AMD EPYC).", "PBEsol+U single point (24 atoms, 16 k-points, spin-polarised): 42 s on 4 vCPUs (Intel Xeon).", "PBEsol+U single point (24 atoms, 16 k-points, spin-polarised): 5 s on 16 vCPUs (Intel Xeon).", "PBEsol+U search for the lowest filling of the orbitals (24 atoms, 16 k-points, spin-polarised, light settings): 3.8 min on 4 vCPUs (Intel Xeon).", "HSE06 single point with band energies (24 atoms, 32 k-points, bands at 4 k-points, spin-polarised): 5.2 min on 16 vCPUs (Intel Xeon).", "Together these used 2.0 vCPU-hours."]}}